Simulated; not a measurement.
{"formula": "KPb2Cl5", "space_group": "P2_1/c", "property": "phonon spectrum", "method": {"name": "harmonic phonons by finite displacements in r²SCAN+rVV10", "program": "The DFT code for the forces and phonopy 4.13 for the interpolation, with our own scripts for the force constants and sums", "known_error": "In our tests of r²SCAN on insulators without moments, the highest optical frequency at Γ, without any longitudinal shift, was typically 1.3% from the measured one (91 crystals) and the entropy at 298 K 1.2% (62), with nine in ten within about 6 and 4%, but one soft polar mode was 30% too low."}, "notes": ["The force constants are from frozen waves at 8 distinct wavevectors, on a superlattice that is at least 15 Å across.", "The LO–TO splitting is from Born charges and ε∞ found by perturbation theory with r²SCAN.", "The optical frequencies at Γ are without the shift of the longitudinal modes.", "The sums over the modes are given whether or not the crystal survives to each temperature, and leave out anharmonicity and thermal expansion.", "An instability between the calculated wavevectors could be missed, as could a weak one to a uniform strain.", "The Debye temperature is that of a Debye spectrum with the same mean frequency, and can lie far from the usual one, which rests on the sound waves.", "The dispersion's lines are in the reciprocal axes of the conventional cell, and run from Γ up to the wave that doubles the primitive cell. A point with * is interpolated, which is least sure for the lowest branches, and can make a real mode imaginary. At ζ = 0 the longitudinal modes have their shift for that direction. Only the lowest and the highest modes are listed, and … stands for the rest.", "Wavevectors q are in the reciprocal axes of the conventional cell.", "The vibrations are calculated without spin–orbit coupling, which can shift them with such heavy atoms.", "The remaining notes are on the crystal's structure and ground state.", "Without spin–orbit coupling, the gap in r²SCAN+rVV10 of a halide of Tl or Pb is typically about 10% too narrow.", "With spin–orbit coupling a gap in r²SCAN+rVV10 is usually too narrow, so it needn't be nearer the real one than the gap without."], "caution": "The crystal's structure or ground state is in some doubt; see the notes after the results.", "values": {"has_imaginary_modes": false, "highest_frequency_cm-1": 231, "optical_frequencies_at_gamma_cm-1": [31, 35, 36, 37, 38, 40, 41, 42, 44, 47, 47, 48, 52, 52, 57, 58, 59, 60, 64, 67, 69, 70, 77, 77, 78, 78, 80, 82, 83, 84, 87, 91, 94, 94, 95, 97, 102, 103, 105, 107, 109, 113, 113, 114, 114, 115, 115, 118, 118, 120, 122, 123, 127, 130, 131, 131, 133, 134, 136, 136, 137, 140, 143, 144, 145, 147, 150, 150, 154, 155, 160, 161, 161, 161, 165, 165, 168, 169, 171, 171, 178, 178, 180, 183, 194, 201, 201, 203, 209, 214, 216, 220, 221], "highest_longitudinal_frequency_at_gamma_cm-1": 231, "frequencies_at_zone_boundary_cm-1": {"q = (0, 0, 1/2)": [21, 21, 23, 23, 35, 35, 36, 36, 42, 42, 44, 44, 48, 48, 50, 50, 52, 52, 58, 58, 60, 60, 65, 65, 71, 71, 78, 78, 80, 80, 84, 84, 88, 88, 93, 93, 97, 97, 104, 104, 106, 106, 108, 108, 110, 110, 115, 115, 117, 117, 118, 118, 123, 123, 125, 125, 131, 131, 136, 136, 139, 139, 141, 141, 143, 143, 145, 145, 148, 148, 155, 155, 156, 156, 161, 161, 164, 164, 168, 168, 171, 171, 177, 177, 183, 183, 196, 196, 202, 202, 209, 209, 217, 217, 220, 220], "q = (1/2, 0, 0)": [25, 27, 31, 33, 37, 37, 38, 39, 39, 39, 41, 42, 48, 48, 52, 55, 57, 60, 61, 64, 64, 65, 65, 66, 73, 74, 75, 78, 79, 82, 85, 85, 85, 87, 87, 91, 92, 97, 97, 99, 100, 101, 105, 106, 107, 112, 113, 116, 116, 118, 119, 119, 124, 126, 127, 127, 130, 130, 130, 131, 135, 140, 140, 142, 142, 143, 143, 145, 148, 151, 151, 158, 159, 159, 160, 160, 161, 165, 168, 171, 172, 176, 179, 181, 187, 189, 192, 197, 201, 203, 211, 211, 214, 217, 218, 220], "q = (1/2, 0, 1/2)": [28, 28, 30, 30, 31, 31, 37, 37, 40, 40, 46, 46, 49, 49, 54, 54, 57, 57, 60, 60, 64, 64, 71, 71, 72, 72, 76, 76, 82, 82, 85, 85, 88, 88, 94, 94, 94, 94, 98, 98, 102, 102, 106, 106, 109, 109, 113, 113, 118, 118, 120, 120, 124, 124, 125, 125, 128, 128, 133, 133, 134, 134, 139, 139, 144, 144, 149, 149, 149, 149, 154, 154, 158, 158, 160, 160, 162, 162, 171, 171, 172, 172, 180, 180, 185, 185, 199, 199, 201, 201, 210, 210, 215, 215, 219, 219], "q = (0, 1/2, 0)": [29, 29, 33, 33, 36, 36, 38, 38, 39, 39, 44, 44, 45, 45, 50, 50, 53, 53, 56, 56, 62, 62, 66, 66, 71, 71, 74, 74, 78, 78, 82, 82, 90, 90, 91, 91, 94, 94, 98, 98, 102, 102, 109, 109, 110, 110, 112, 112, 117, 117, 120, 120, 124, 124, 124, 124, 130, 130, 135, 135, 142, 142, 142, 142, 143, 143, 145, 145, 147, 147, 153, 153, 154, 154, 161, 161, 164, 164, 166, 166, 175, 175, 183, 183, 188, 188, 189, 189, 199, 199, 206, 206, 220, 220, 221, 221], "q = (1/2, 1/2, 0)": [30, 30, 33, 33, 35, 35, 38, 38, 40, 40, 46, 46, 50, 50, 51, 51, 55, 55, 56, 56, 63, 63, 67, 67, 71, 71, 73, 73, 81, 81, 85, 85, 90, 90, 91, 91, 96, 96, 99, 99, 101, 101, 103, 103, 105, 105, 112, 112, 118, 118, 121, 121, 124, 124, 124, 124, 128, 128, 132, 132, 135, 135, 137, 137, 141, 141, 143, 143, 148, 148, 152, 152, 161, 161, 164, 164, 167, 167, 175, 175, 176, 176, 178, 178, 189, 189, 191, 191, 201, 201, 205, 205, 215, 215, 220, 220], "q = (1/2, 1/2, 1/2)": [31, 31, 34, 34, 36, 36, 40, 40, 42, 42, 45, 45, 46, 46, 49, 49, 55, 55, 59, 59, 61, 61, 67, 67, 72, 72, 73, 73, 83, 83, 84, 84, 88, 88, 90, 90, 93, 93, 95, 95, 100, 100, 107, 107, 112, 112, 116, 116, 118, 118, 121, 121, 123, 123, 126, 126, 127, 127, 131, 131, 135, 135, 135, 135, 139, 139, 140, 140, 150, 150, 153, 153, 162, 162, 164, 164, 171, 171, 173, 173, 176, 176, 177, 177, 189, 189, 190, 190, 200, 200, 205, 205, 215, 215, 220, 220], "q = (0, 1/2, 1/2)": [33, 33, 34, 34, 36, 36, 37, 37, 39, 39, 44, 44, 47, 47, 50, 50, 54, 54, 54, 54, 61, 61, 61, 61, 73, 73, 74, 74, 78, 78, 81, 81, 90, 90, 91, 91, 93, 93, 97, 97, 104, 104, 104, 104, 111, 111, 111, 111, 120, 120, 121, 121, 123, 123, 125, 125, 127, 127, 133, 133, 138, 138, 141, 141, 145, 145, 149, 149, 150, 150, 152, 152, 154, 154, 161, 161, 165, 165, 166, 166, 176, 176, 184, 184, 188, 188, 189, 189, 199, 199, 204, 204, 220, 220, 221, 221]}, "dispersion_cm-1": {"(ζ, 0, 0)": {"ζ = 0": [0, 0, 0, 31, 35, 36, 37, 38, 40, 41, 41, 44, 47, 47, 48, 52, 52, "…", 212, 217, 220, 221, 221], "ζ = 1/4*": [16, 17, 28, 32, 35, 36, 38, 38, 40, 41, 43, 43, 45, 46, 50, "…", 211, 216, 219, 220, 221], "ζ = 1/2": [25, 27, 31, 33, 37, 37, 38, 39, 39, 39, 41, 42, 48, 48, 52, "…", 211, 214, 217, 218, 220]}, "(0, ζ, 0)": {"ζ = 0": [0, 0, 0, 31, 35, 36, 38, 38, 40, 41, 41, 44, 47, 48, 52, 52, 54, 57, "…", 209, 214, 217, 221, 231], "ζ = 1/4*": [17, 20, 28, 34, 36, 36, 36, 37, 38, 41, 42, 44, 44, 48, 49, "…", 212, 212, 217, 222, 228], "ζ = 1/2": [29, 29, 33, 33, 36, 36, 38, 38, 39, 39, 44, 44, 45, 45, 50, 50, 53, 53, 56, 56, 62, 62, 66, 66, 71, 71, 73, 73, 78, 78, "…", 189, 189, 199, 199, 206, 206, 220, 220, 221, 221]}, "(0, 0, ζ)": {"ζ = 0": [0, 0, 0, 31, 35, 36, 37, 38, 40, 41, 41, 44, 47, 47, 48, 52, 52, "…", 210, 216, 217, 220, 221], "ζ = 1/4*": [11, 11, 19, 30, 31, 34, 37, 38, 41, 43, 43, 45, 47, 48, 49, "…", 210, 216, 217, 219, 221], "ζ = 1/2": [21, 21, 23, 23, 35, 35, 36, 36, 42, 42, 44, 44, 48, 48, 50, 50, 52, 52, 58, 58, 60, 60, 65, 65, 71, 71, 78, 78, 80, 80, "…", 196, 196, 202, 202, 209, 209, 217, 217, 220, 220]}}, "density_of_states": {"bin_width_cm-1": 20, "percent_of_modes": [0, 8, 12, 10, 11, 12, 13, 11, 10, 6, 6, 2]}, "mean_frequency_cm-1": 115, "mean_frequency_by_element_cm-1": {"K": 102, "Pb": 62, "Cl": 139}, "debye_temperature_of_the_mean_frequency_K": 220, "widest_gap_cm-1": 0, "zero_point_energy_meV_per_atom": 21.4, "vibrational_free_energy_meV_per_atom": {"50 K": 20, "100 K": 13, "200 K": -15, "298 K": -55, "600 K": -221, "1000 K": -500}, "vibrational_entropy_J_per_K_mol_atoms": {"50 K": 7.8, "100 K": 18.9, "200 K": 33.9, "298 K": 43.5, "600 K": 60.6, "1000 K": 73.3}, "isochoric_heat_capacity_J_per_K_mol_atoms": {"50 K": 11.9, "100 K": 19.5, "200 K": 23.3, "298 K": 24.2, "600 K": 24.8, "1000 K": 24.9}, "isochoric_specific_heat_at_298_K_J_per_g_K": 0.307, "mean_on_site_force_constant_N_per_m": {"K": 26, "Pb": 62, "Cl": 45}, "rms_displacement_along_one_axis_at_298_K_Å": {"K": 0.167, "Pb": 0.136, "Cl": 0.145}, "rms_displacement_along_one_axis_at_0_K_Å": {"K": 0.069, "Pb": 0.041, "Cl": 0.064}, "rms_displacement_by_axis_at_298_K_Å": {"K": {"a": 0.154, "b": 0.163, "c": 0.183}, "Pb": {"a": 0.133, "b": 0.137, "c": 0.137}, "Cl": {"a": 0.142, "b": 0.142, "c": 0.151}}}, "structure": {"cell": {"a": 8.811, "b": 7.871, "c": 12.409, "beta": 89.99}, "sites": [["K", "4e", 0.0089, 0.0514, 0.3302], ["Pb", "4e", 0.2449, 0.5689, 0.4931], ["Pb", "4e", 0.4934, 0.5123, 0.1752], ["Cl", "4e", 0.0422, 0.1787, 0.0843], ["Cl", "4e", 0.2638, 0.689, 0.7222], ["Cl", "4e", 0.2701, 0.1558, 0.8112], ["Cl", "4e", 0.2747, 0.5386, 0.9988], ["Cl", "4e", 0.4571, 0.1671, 0.0978]], "relaxed_in": "r²SCAN+rVV10", "starting_structure": "a calculated one from the Materials Project"}, "ground_state": {"method": "r²SCAN+rVV10", "program": "dft", "energy_above_hull_meV_per_atom": 0, "magnetic_order": "none"}, "notes_on_the_results": {"notes": ["The zone's boundary is listed only where a wave doubles the cell. The softest mode there has 74% of its kinetic energy on Pb and 21% on Cl. Pb moves furthest.", "The spectrum has no gap wider than 6 cm⁻¹.", "The remaining notes are on the crystal's structure and ground state.", "The ground state's band edges weren't searched for again with spin–orbit coupling, so its gap with that may be too wide."]}, "run_times": {"this_property": ["r²SCAN+rVV10 single point, 217 runs: from 13 s (32 atoms, 16 k-points) to 1.8 min (64 atoms, 8 k-points) on 16 vCPUs, summing to 2.3 h.", "r²SCAN DFPT permittivity and Born charges with their ground state (32 atoms, 18 k-points, further k-points of its own for the field's response): 40 s on 16 vCPUs (Intel Xeon).", "phonopy, phonon spectrum and thermal properties from given force constants (32 atoms): 23 s on 4 vCPUs (Intel Xeon).", "phonopy, phonon density of states from given force constants (32 atoms): 4 s on 4 vCPUs (Intel Xeon).", "phonopy, phonon dispersion from given force constants (32 atoms): 3 s on 4 vCPUs (Intel Xeon).", "Together these used 37 vCPU-hours."]}}